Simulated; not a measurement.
{"material": "BiScO₃/AgTaO₃ on BiScO₃(001)", "family": "junctions of perovskite oxides", "design": {"substrate": "BiScO3", "face": "001", "first": "BiScO3", "second": "AgTaO3"}, "junction": "BiScO₃/AgTaO₃ on BiScO₃(001)", "structure": "perovskite", "substrate": "BiScO₃", "face": "(001)", "method": {"program": "dft", "version": "0.2.0 for most permittivities and relaxations of superlattices", "settings": "PAW at 520 eV. Each layer is relaxed in r²SCAN as a strained bulk crystal. Its band edges are those of a dielectric-dependent hybrid, which is PBE0 with its share of exact exchange set once to the inverse of the layer's electronic permittivity in r²SCAN. r²SCAN adds the shifts from a finer k-mesh and from spin–orbit coupling. The potentials at the atoms of an r²SCAN superlattice line up the two layers, whose middles are held while the interfaces relax, and the barriers are the mean of its two interfaces'."}, "check_against_measurements": {"summary": "The barrier for holes was compared with five measured junctions (Schafranek et al., 2011; Treske et al., 2015; Baniecki et al., 2017; Kim et al., 2019; Hoffmann et al., 2026), which are too few for a verdict. Two of the five are photoemission values that their authors think 0.3 and 0.4 eV too small, and two more junctions were left out since laboratories disagree. Its mean error was 0.58 eV in a value, more than the measured values' mean size of 0.34 eV, and 0.43 eV in a change between two junctions, which beats predicting no change (0.73 eV) only through one of the five. Two barriers calculated as 1.1 eV were measured as 0.16 and 0.30 eV, and one calculated as −0.54 eV as 0.15 eV. HSE06, which hadn't been chosen beforehand, did better on the same five, with 0.37 eV in a value and 0.16 eV in a change. The barrier for electrons did worse than predicting no change, with a mean error of 1.2 eV on six junctions, whose values were derived from valence offsets and gaps, or from tunnelling fits that their authors call underestimates (Kim et al., 2017 and 2019; Cho et al., 2021). Alloys and the gaps are unchecked.", "properties": {"barrier for holes": {"bar": "missed, with too few cases, an error in a change of 0.43 eV, against a bar of 0.35 and 0.73 for predicting no change, and an error in a value of 0.58 eV, against a bar of 0.17", "least_change_taken_as_resolved": "0.75 eV"}}, "failed": {"barrier for electrons": "an error in a change of 0.83 eV, against a bar of 0.13 and 0.27 for predicting no change"}}, "warnings": "An alloy is one small ordered cell, the interfaces are undoped, and the atoms don't vibrate. Whether a layer could be grown, or would relax its strain, separate or take another structure, is untested. Each bulk layer keeps a centre of inversion, so a ferroelectric is calculated unpolarised. The superlattice's free planes can polarise. In five junctions with a titanate, barring their moves in the plane changed the r²SCAN line-up by up to 0.05 eV. Relaxed in the DFT code's r²SCAN, eleven alloys' lattice constants lay from 0.1% below to 0.8% above the interpolated ones, so an alloy's strains can be out by that much. Two B cations in equal amounts are in rock-salt order, whose gap may be far from a random alloy's. The layers share an AO plane at one interface and a BO₂ plane at the other, and the barriers are the mean of the two. Those planes leave no charge even where the cations' valences differ, so any electron gas is left out.", "definitions": "The barrier for electrons is the second layer's conduction edge less the first's, and that for holes is the first's valence edge less the second's. Of the four methods, the last is the result, and the only one that the check against measurements speaks of. The substrate only sets the lattice in the plane. Strain is positive under tension, against a lattice that in an alloy is interpolated linearly between calculated ones.", "barriers_from_the_first_layer_into_the_second_eV": {"r²SCAN": {"electrons": -0.943, "holes": -0.086}, "HSE06": {"electrons": -0.844, "holes": 0.217}, "dielectric-dependent hybrid": {"electrons": -0.817, "holes": 0.119}, "that hybrid with spin–orbit coupling": {"electrons": -0.31, "holes": 0.005}}, "calculated_alignment": "between straddling and staggered, as one barrier is under 0.1 eV", "layers": [{"material": "BiScO₃", "is_an_ordered_model_of_an_alloy": false, "strains_along_the_cell_vectors_in_the_plane_percent": [0.0, 0.0], "principal_strains_in_the_plane_percent": [0.0, 0.0], "strain_along_the_growth_percent": -0.16, "mean_bonds_A": {"Sc–O": 2.121}, "mean_B_O_B_angles_degrees": {"in the plane": 143.6, "across the plane": 142.8}, "electronic_permittivity_r2scan": 6.05, "share_of_exact_exchange": 0.165, "orbitals_of_the_edges_r2scan": {"valence": {"O 2p": 0.789, "Sc 4s": 0.006, "Sc 3d": 0.02, "Bi 6s": 0.156, "Bi 6p": 0.023}, "conduction": {"O 2s": 0.134, "O 2p": 0.118, "Sc 3s": 0.005, "Sc 4s": 0.014, "Sc 3d": 0.204, "Bi 6p": 0.523}}, "gap_eV": {"r²SCAN": 3.247, "HSE06": 3.88, "dielectric-dependent hybrid": 3.983, "that hybrid with spin–orbit coupling": 3.488}, "structure_before_relaxing_A": {"symbols": ["O", "O", "O", "O", "O", "O", "O", "O", "O", "O", "O", "O", "Sc", "Sc", "Sc", "Sc", "Bi", "Bi", "Bi", "Bi"], "cell": [[5.697, 0.0, 0.0], [0.0, 5.697, 0.0], [0.0, 0.0, 8.057]], "positions": [[1.281825, 1.566675, -0.201419], [4.130325, 1.281825, 0.201419], [1.566675, 4.415175, -0.201419], [4.415175, 4.130325, 0.201419], [0.284858, 0.0, 2.01425], [2.563642, 2.8485, 2.01425], [1.281825, 1.566675, 4.229919], [4.130325, 1.281825, 3.827081], [1.566675, 4.415175, 4.229919], [4.415175, 4.130325, 3.827081], [-0.284858, 0.0, 6.04275], [3.133358, 2.8485, 6.04275], [0.0, 0.0, 0.0], [2.8485, 2.8485, 0.0], [0.0, 0.0, 4.0285], [2.8485, 2.8485, 4.0285], [2.8485, 0.0, 2.01425], [0.0, 2.8485, 2.01425], [2.8485, 0.0, 6.04275], [0.0, 2.8485, 6.04275]]}, "structure_after_relaxing_A": {"symbols": ["O", "O", "O", "O", "O", "O", "O", "O", "O", "O", "O", "O", "Sc", "Sc", "Sc", "Sc", "Bi", "Bi", "Bi", "Bi"], "cell": [[5.697, 0.0, 0.0], [0.0, 5.697, 0.0], [0.0, 0.0, 8.04404]], "positions": [[1.068985, 1.7568, 7.595729], [3.917485, 1.0917, 0.448311], [1.779515, 4.6053, 7.595729], [4.628015, 3.9402, 0.448311], [0.65418, 0.176827, 2.01101], [2.19432, 3.025327, 2.01101], [1.068985, 1.7568, 4.470331], [3.917485, 1.0917, 3.573709], [1.779515, 4.6053, 4.470331], [4.628015, 3.9402, 3.573709], [5.04282, -0.176827, 6.03303], [3.50268, 2.671673, 6.03303], [0.0, -0.0, -0.0], [2.8485, 2.8485, -0.0], [0.0, -0.0, 4.02202], [2.8485, 2.8485, 4.02202], [2.891847, -0.20082, 2.01101], [-0.043347, 2.64768, 2.01101], [2.805153, 0.20082, 6.03303], [0.043347, 3.04932, 6.03303]]}}, {"material": "AgTaO₃", "is_an_ordered_model_of_an_alloy": false, "strains_along_the_cell_vectors_in_the_plane_percent": [2.57, 2.57], "principal_strains_in_the_plane_percent": [2.57, 2.57], "strain_along_the_growth_percent": -1.17, "mean_bonds_A": {"Ta–O": 2.009}, "mean_B_O_B_angles_degrees": {"in the plane": 167.0, "across the plane": 159.8}, "electronic_permittivity_r2scan": 5.94, "share_of_exact_exchange": 0.168, "orbitals_of_the_edges_r2scan": {"valence": {"O 2p": 0.627, "Ag 4d": 0.373}, "conduction": {"Ta 5d": 0.999}}, "gap_eV": {"r²SCAN": 2.219, "HSE06": 3.254, "dielectric-dependent hybrid": 3.285, "that hybrid with spin–orbit coupling": 3.183}, "structure_before_relaxing_A": {"symbols": ["O", "O", "O", "O", "O", "O", "O", "O", "O", "O", "O", "O", "Ta", "Ta", "Ta", "Ta", "Ag", "Ag", "Ag", "Ag"], "cell": [[5.697, 0.0, 0.0], [0.0, 5.697, 0.0], [0.0, 0.0, 7.735113]], "positions": [[1.281825, 1.566675, -0.193391], [4.130325, 1.281825, 0.193391], [1.566675, 4.415175, -0.193391], [4.415175, 4.130325, 0.193391], [0.28483, 0.0, 1.933778], [2.56367, 2.8485, 1.933778], [1.281825, 1.566675, 4.060948], [4.130325, 1.281825, 3.674166], [1.566675, 4.415175, 4.060948], [4.415175, 4.130325, 3.674166], [-0.28483, 0.0, 5.801335], [3.13333, 2.8485, 5.801335], [0.0, 0.0, 0.0], [2.8485, 2.8485, 0.0], [0.0, 0.0, 3.867557], [2.8485, 2.8485, 3.867557], [2.8485, 0.0, 1.933778], [0.0, 2.8485, 1.933778], [2.8485, 0.0, 5.801335], [0.0, 2.8485, 5.801335]]}, "structure_after_relaxing_A": {"symbols": ["O", "O", "O", "O", "O", "O", "O", "O", "O", "O", "O", "O", "Ta", "Ta", "Ta", "Ta", "Ag", "Ag", "Ag", "Ag"], "cell": [[5.697, 0.0, 0.0], [0.0, 5.697, 0.0], [0.0, 0.0, 7.762013]], "positions": [[1.421604, 1.426845, 7.531781], [4.270104, 1.421655, 0.230232], [1.426896, 4.275345, 7.531781], [4.275396, 4.270155, 0.230232], [0.345169, 0.000757, 1.940503], [2.503331, 2.849257, 1.940503], [1.421604, 1.426845, 4.111239], [4.270104, 1.421655, 3.650775], [1.426896, 4.275345, 4.111239], [4.275396, 4.270155, 3.650775], [5.351831, -0.000757, 5.82151], [3.193669, 2.847743, 5.82151], [0.0, 0.0, 0.0], [2.8485, 2.8485, 0.0], [0.0, 0.0, 3.881007], [2.8485, 2.8485, 3.881007], [2.873482, -0.0007, 1.940503], [-0.024982, 2.8478, 1.940503], [2.823518, 0.0007, 5.82151], [0.024982, 2.8492, 5.82151]]}}], "superlattice": {"thicknesses_A": {"AgTaO₃": 21.3, "BiScO₃": 26.1}, "atoms_held": [1, 3, 6, 8, 11, 14, 17, 20, 23, 26, 29, 31, 34, 36, 39, 42, 45, 48, 51, 53, 56, 59, 63, 66, 70, 73, 76, 79, 82, 85, 89, 92, 95, 98, 102, 105, 108, 111, 115, 118], "structure_before_relaxing_A": {"symbols": ["O", "O", "O", "O", "O", "O", "O", "O", "O", "O", "O", "O", "O", "O", "O", "O", "O", "O", "O", "O", "O", "O", "O", "O", "O", "O", "O", "O", "O", "O", "O", "O", "O", "Ta", "Ta", "Ta", "Ta", "Ta", "Ta", "Ta", "Ta", "Ta", "Ta", "Ta", "Ag", "Ag", "Ag", "Ag", "Ag", "Ag", "Ag", "Ag", "Ag", "Ag", "Ag", "O", "O", "O", "O", "O", "O", "O", "O", "O", "O", "O", "O", "O", "O", "O", "O", "O", "O", "O", "O", "O", "O", "O", "O", "O", "O", "O", "O", "O", "O", "O", "O", "O", "O", "O", "O", "O", "O", "O", "Sc", "Sc", "Sc", "Sc", "Sc", "Sc", "Sc", "Sc", "Sc", "Sc", "Sc", "Sc", "Sc", "Bi", "Bi", "Bi", "Bi", "Bi", "Bi", "Bi", "Bi", "Bi", "Bi", "Bi", "Bi", "Bi"], "cell": [[5.697, 0.0, 0.0], [0.0, 5.697, 0.0], [0.0, 0.0, 47.488666]], "positions": [[1.421604, 1.426845, 47.258434], [1.421604, 1.426845, 7.531781], [1.421604, 1.426845, 15.293794], [4.270104, 1.421655, 7.992245], [4.270104, 1.421655, 15.754258], [1.426896, 4.275345, 47.258434], [1.426896, 4.275345, 7.531781], [1.426896, 4.275345, 15.293794], [4.275396, 4.270155, 7.992245], [4.275396, 4.270155, 15.754258], [0.345169, 0.000757, 1.940503], [0.345169, 0.000757, 9.702516], [0.345169, 0.000757, 17.464529], [2.503331, 2.849257, 1.940503], [2.503331, 2.849257, 9.702516], [2.503331, 2.849257, 17.464529], [1.421604, 1.426845, 4.111239], [1.421604, 1.426845, 11.873252], [1.421604, 1.426845, 19.635265], [4.270104, 1.421655, 3.650775], [4.270104, 1.421655, 11.412788], [4.270104, 1.421655, 19.174801], [1.426896, 4.275345, 4.111239], [1.426896, 4.275345, 11.873252], [1.426896, 4.275345, 19.635265], [4.275396, 4.270155, 3.650775], [4.275396, 4.270155, 11.412788], [4.275396, 4.270155, 19.174801], [5.351831, 5.696243, 5.82151], [5.351831, 5.696243, 13.583523], [3.193669, 2.847743, 5.82151], [3.193669, 2.847743, 13.583523], [3.193669, 2.847743, 21.345536], [0.0, 0.0, -0.0], [0.0, 0.0, 7.762013], [0.0, 0.0, 15.524026], [2.8485, 2.8485, 7.762013], [2.8485, 2.8485, 15.524026], [0.0, 0.0, 3.881007], [0.0, 0.0, 11.64302], [0.0, 0.0, 19.405033], [2.8485, 2.8485, 3.881007], [2.8485, 2.8485, 11.64302], [2.8485, 2.8485, 19.405033], [2.873482, 5.6963, 1.940503], [2.873482, 5.6963, 9.702516], [2.873482, 5.6963, 17.464529], [5.672018, 2.8478, 1.940503], [5.672018, 2.8478, 9.702516], [5.672018, 2.8478, 17.464529], [2.823518, 0.0007, 5.82151], [2.823518, 0.0007, 13.583523], [0.024982, 2.8492, 5.82151], [0.024982, 2.8492, 13.583523], [0.024982, 2.8492, 21.345536], [1.068985, 1.7568, 22.908235], [1.068985, 1.7568, 30.952275], [1.068985, 1.7568, 38.996315], [3.917485, 1.0917, 23.804857], [3.917485, 1.0917, 31.848897], [3.917485, 1.0917, 39.892937], [3.917485, 1.0917, 0.448311], [1.779515, 4.6053, 22.908235], [1.779515, 4.6053, 30.952275], [1.779515, 4.6053, 38.996315], [4.628015, 3.9402, 23.804857], [4.628015, 3.9402, 31.848897], [4.628015, 3.9402, 39.892937], [4.628015, 3.9402, 0.448311], [0.65418, 0.176827, 25.367556], [0.65418, 0.176827, 33.411596], [0.65418, 0.176827, 41.455636], [2.19432, 3.025327, 25.367556], [2.19432, 3.025327, 33.411596], [2.19432, 3.025327, 41.455636], [1.068985, 1.7568, 27.826877], [1.068985, 1.7568, 35.870917], [1.068985, 1.7568, 43.914957], [3.917485, 1.0917, 26.930255], [3.917485, 1.0917, 34.974295], [3.917485, 1.0917, 43.018335], [1.779515, 4.6053, 27.826877], [1.779515, 4.6053, 35.870917], [1.779515, 4.6053, 43.914957], [4.628015, 3.9402, 26.930255], [4.628015, 3.9402, 34.974295], [4.628015, 3.9402, 43.018335], [5.04282, 5.520173, 21.345536], [5.04282, 5.520173, 29.389576], [5.04282, 5.520173, 37.433616], [5.04282, 5.520173, 45.477656], [3.50268, 2.671673, 29.389576], [3.50268, 2.671673, 37.433616], [3.50268, 2.671673, 45.477656], [0.0, 0.0, 23.356546], [0.0, 0.0, 31.400586], [0.0, 0.0, 39.444626], [2.8485, 2.8485, 23.356546], [2.8485, 2.8485, 31.400586], [2.8485, 2.8485, 39.444626], [2.8485, 2.8485, 0.0], [0.0, 0.0, 27.378566], [0.0, 0.0, 35.422606], [0.0, 0.0, 43.466646], [2.8485, 2.8485, 27.378566], [2.8485, 2.8485, 35.422606], [2.8485, 2.8485, 43.466646], [2.891847, 5.49618, 25.367556], [2.891847, 5.49618, 33.411596], [2.891847, 5.49618, 41.455636], [5.653653, 2.64768, 25.367556], [5.653653, 2.64768, 33.411596], [5.653653, 2.64768, 41.455636], [2.805153, 0.20082, 21.345536], [2.805153, 0.20082, 29.389576], [2.805153, 0.20082, 37.433616], [2.805153, 0.20082, 45.477656], [0.043347, 3.04932, 29.389576], [0.043347, 3.04932, 37.433616], [0.043347, 3.04932, 45.477656]]}, "structure_after_relaxing_A": {"symbols": ["O", "O", "O", "O", "O", "O", "O", "O", "O", "O", "O", "O", "O", "O", "O", "O", "O", "O", "O", "O", "O", "O", "O", "O", "O", "O", "O", "O", "O", "O", "O", "O", "O", "Ta", "Ta", "Ta", "Ta", "Ta", "Ta", "Ta", "Ta", "Ta", "Ta", "Ta", "Ag", "Ag", "Ag", "Ag", "Ag", "Ag", "Ag", "Ag", "Ag", "Ag", "Ag", "O", "O", "O", "O", "O", "O", "O", "O", "O", "O", "O", "O", "O", "O", "O", "O", "O", "O", "O", "O", "O", "O", "O", "O", "O", "O", "O", "O", "O", "O", "O", "O", "O", "O", "O", "O", "O", "O", "O", "Sc", "Sc", "Sc", "Sc", "Sc", "Sc", "Sc", "Sc", "Sc", "Sc", "Sc", "Sc", "Sc", "Bi", "Bi", "Bi", "Bi", "Bi", "Bi", "Bi", "Bi", "Bi", "Bi", "Bi", "Bi", "Bi"], "cell": [[5.697, 0.0, 0.0], [0.0, 5.697, 0.0], [0.0, 0.0, 47.488666]], "positions": [[1.183478, 1.445393, 47.005868], [1.421604, 1.426845, 7.531781], [1.49419, 1.344421, 15.257602], [4.270104, 1.421655, 7.992245], [4.376426, 1.513478, 15.756807], [1.60857, 4.445069, 46.978302], [1.426896, 4.275345, 7.531781], [1.352504, 4.189736, 15.280387], [4.275396, 4.270155, 7.992245], [4.166792, 4.357549, 15.764487], [0.41733, -0.01348, 1.933872], [0.345169, 0.000757, 9.702516], [0.368087, -0.06051, 17.447684], [2.447977, 2.918154, 2.004209], [2.503331, 2.849257, 9.702516], [2.475088, 2.729072, 17.443942], [1.545437, 1.287614, 4.13293], [1.421604, 1.426845, 11.873252], [1.368872, 1.418039, 19.70126], [4.366797, 1.464192, 3.616575], [4.270104, 1.421655, 11.412788], [4.221608, 1.318104, 19.153177], [1.333243, 4.162868, 4.172436], [1.426896, 4.275345, 11.873252], [1.512649, 4.3065, 19.622776], [4.238963, 4.316249, 3.646466], [4.275396, 4.270155, 11.412788], [4.305379, 4.19491, 19.067271], [5.344737, 5.732578, 5.820885], [5.351831, 5.696243, 13.583523], [3.20087, 2.873663, 5.825198], [3.193669, 2.847743, 13.583523], [3.273652, 2.719572, 21.269189], [-0.061687, -0.026396, 0.064216], [0.0, 0.0, 7.762013], [0.013939, 0.16108, 15.522418], [2.8485, 2.8485, 7.762013], [2.839401, 3.006208, 15.511752], [0.010649, -0.197294, 3.914925], [0.0, 0.0, 11.64302], [-0.033019, 0.108474, 19.397003], [2.872372, 2.641803, 3.863008], [2.8485, 2.8485, 11.64302], [2.858513, 3.006426, 19.356775], [2.855164, 5.545916, 1.964476], [2.873482, 5.6963, 9.702516], [2.846433, 5.7877, 17.414601], [5.738024, 2.72824, 1.974769], [5.672018, 2.8478, 9.702516], [5.691068, 2.918757, 17.43481], [2.828406, -0.082595, 5.846804], [2.823518, 0.0007, 13.583523], [0.017554, 2.770757, 5.842232], [0.024982, 2.8492, 13.583523], [-0.007146, 2.98245, 21.462874], [1.271213, 1.603335, 22.819409], [1.068985, 1.7568, 30.952275], [1.064422, 1.748708, 38.994487], [3.9021, 1.061089, 23.544692], [3.917485, 1.0917, 31.848897], [3.911887, 1.076393, 39.89558], [4.055513, 1.002351, 0.224236], [1.873234, 4.692009, 23.149257], [1.779515, 4.6053, 30.952275], [1.778245, 4.595829, 38.994962], [4.559595, 3.982864, 23.919128], [4.628015, 3.9402, 31.848897], [4.628807, 3.925676, 39.903664], [4.7159, 3.886577, 0.147906], [0.607188, 0.158154, 25.357685], [0.65418, 0.176827, 33.411596], [0.659461, 0.155492, 41.44454], [2.212091, 3.097533, 25.377246], [2.19432, 3.025327, 33.411596], [2.19586, 2.995764, 41.456244], [1.098844, 1.773336, 27.809938], [1.068985, 1.7568, 35.870917], [1.243046, 1.570793, 43.998239], [4.025612, 1.193255, 26.878049], [3.917485, 1.0917, 34.974295], [3.97328, 1.067371, 43.006673], [1.811683, 4.631561, 27.815215], [1.779515, 4.6053, 35.870917], [1.768863, 4.54199, 43.871932], [4.678523, 3.934882, 26.981984], [4.628015, 3.9402, 34.974295], [4.675938, 3.875145, 43.079836], [5.32839, 5.465854, 21.278797], [5.04456, 5.516479, 29.38786], [5.04282, 5.520173, 37.433616], [5.204576, 5.425045, 45.509335], [3.507074, 2.695408, 29.399558], [3.50268, 2.671673, 37.433616], [3.44661, 2.648382, 45.4792], [-0.002708, -0.047189, 23.328256], [0.0, 0.0, 31.400586], [-0.001731, -0.007443, 39.441836], [2.842885, 2.900921, 23.331753], [2.8485, 2.8485, 31.400586], [2.840162, 2.836564, 39.448876], [2.87443, 2.837487, 0.036555], [-0.009402, 0.03468, 27.368147], [0.0, 0.0, 35.422606], [0.01585, -0.026962, 43.456789], [2.868383, 2.842125, 27.393893], [2.8485, 2.8485, 35.422606], [2.845823, 2.808021, 43.481892], [2.791013, 5.416929, 25.26694], [2.891847, 5.49618, 33.411596], [2.882523, 5.483661, 41.471101], [5.610684, 2.672443, 25.449289], [5.653653, 2.64768, 33.411596], [5.640288, 2.636347, 41.445325], [2.735528, 0.412212, 21.597431], [2.79496, 0.189554, 29.396835], [2.805153, 0.20082, 37.433616], [2.632463, 0.216133, 45.446376], [0.038526, 3.067872, 29.37981], [0.043347, 3.04932, 37.433616], [-0.061257, 3.120014, 45.541372]]}}, "run_times": ["r²SCAN relaxation of a strained layer in the DFT code, 4 runs (20 atoms): 30 to 53 s each on 16 vCPUs (AMD EPYC, Intel Xeon).", "r²SCAN bands and permittivity of a strained layer in the DFT code, 2 runs (20 atoms): 56 to 139 s each on 16 vCPUs (AMD EPYC, Intel Xeon).", "r²SCAN, HSE06, dielectric-dependent hybrid and spin–orbit levels of a strained layer in the DFT code, 2 runs (20 atoms): 165 to 326 s each on 16 vCPUs (AMD EPYC, Intel Xeon).", "r²SCAN relaxation of the superlattice (120 atoms): 404 s on 16 vCPUs (Intel Xeon)."]}